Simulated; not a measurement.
{"formula": "C11H11ClNO5Re", "space_group": "Pc", "property": "band gap", "method": {"name": "HSE06, without phonons or spin–orbit coupling, but for the values that name the coupling", "program": "dft", "known_error": ""}, "notes": ["The change that spin–orbit coupling makes to the gap is from HSE06 made self-consistent with it.", "Coordinates of k are in the reciprocal axes of the conventional cell."], "structure": {"cell": {"a": 6.563, "b": 8.203, "c": 12.267, "beta": 104.3}, "sites": [["N", "2a", -0.0001, 0.1936, -0.0023], ["H", "2a", 0.0372, 0.4174, 0.4208], ["H", "2a", 0.1035, 0.4709, 0.1627], ["H", "2a", 0.2894, 0.3112, 0.3387], ["H", "2a", 0.4103, 0.4196, 0.9563], ["H", "2a", 0.4774, 0.434, 0.2912], ["H", "2a", 0.5268, 0.2224, 0.3183], ["H", "2a", 0.5798, 0.4207, 0.5247], ["H", "2a", 0.5955, 0.3803, 0.0859], ["H", "2a", 0.684, 0.1855, 0.7372], ["H", "2a", 0.7981, 0.4793, 0.7448], ["H", "2a", 0.8228, 0.011, 0.9034], ["Re", "2a", 0.1389, 0.0372, 0.1397], ["C", "2a", 0.0585, 0.3509, 0.0029], ["C", "2a", 0.1992, 0.4129, 0.1119], ["C", "2a", 0.2647, 0.081, 0.7736], ["C", "2a", 0.345, 0.0487, 0.5706], ["C", "2a", 0.406, 0.3139, 0.289], ["C", "2a", 0.491, 0.4723, 0.0371], ["C", "2a", 0.7888, 0.2367, 0.8115], ["C", "2a", 0.8521, 0.3984, 0.8159], ["C", "2a", 0.8653, 0.1383, 0.904], ["C", "2a", 0.9822, 0.1525, 0.5936], ["C", "2a", 0.9874, 0.4566, 0.9135], ["O", "2a", 0.3048, 0.2741, 0.1735], ["O", "2a", 0.3376, 0.1572, 0.853], ["O", "2a", 0.3424, 0.471, 0.5977], ["O", "2a", 0.4704, 0.1047, 0.5298], ["O", "2a", 0.8896, 0.2719, 0.5643], ["Cl", "2a", 0.8862, 0.1799, 0.2279]], "relaxed_in": "r²SCAN+rVV10", "starting_structure": "a measured one from the Crystallography Open Database"}, "values": {"band_gap_eV": 3.81, "gap_type": "indirect, but nearly direct", "valence_top_at": "zone-boundary point k = (0, 0.5, 0)", "conduction_bottom_at": "zone-boundary point k = (0.5, 0.5, 0)", "least_direct_gap_eV": 3.84, "least_direct_gap_at": "zone-boundary point k = (0.5, 0.5, 0)", "band_gap_with_spin_orbit_eV": 3.69, "gap_type_with_spin_orbit": "indirect", "least_direct_gap_with_spin_orbit_eV": 3.73}, "ground_state": {"method": "r²SCAN+rVV10", "program": "dft", "energy_above_hull_meV_per_atom": 249, "band_gap_eV": 2.99, "band_gap_with_spin_orbit_eV": 2.9, "magnetic_order": "none"}, "run_times": {"this_property": ["HSE06 single point with band energies (60 atoms, 16 k-points, bands at 4 k-points): 25 s on 32 vCPUs (AMD EPYC).", "HSE06 single point with band energies (60 atoms, 6 k-points, bands at 3 k-points): 46 s on 16 vCPUs (Intel Xeon).", "HSE06+SOC single point with band energies (60 atoms, 6 k-points, bands at 3 k-points): 1.9 min on 32 vCPUs (AMD EPYC).", "Together these used 85 vCPU-minutes."]}}